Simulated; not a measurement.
{"material": "amorphous Hf₅₂Si₃₂La₁₆ oxide", "nominal_atomic_percent": {"Hf": 17.81, "La": 5.48, "O": 65.75, "Si": 10.96}, "how_its_cells_were_made": "The learned potential PET-MAD-S 1.6 cooled 6 melts of about 101 atoms (starting temperature 4200 to 4400 K) at 92 to 98 K/ps, with its pressure corrected to DFT's, to 45% of their starting temperature, and then to 300 K in a few ps. VASP, in r²SCAN+rVV10 without spin, then relaxed each glass's atoms and volume at 0 K. Springs kept the hot anions from pairing. So fast a quench leaves more disorder than a real glass has, and the composition may really crystallise or unmix.", "cell": "Number 2 of 6. One cell's values scatter about the glass's.", "atoms_in_the_cell": {"Hf": 18, "La": 6, "O": 67, "Si": 11}, "structure": {"method": "A learned potential's quench, last relaxed in r²SCAN+rVV10 by our DFT code.", "cubic_cell_side_angstrom": 11.041, "positions_angstrom": {"Hf": [[9.48, 5.36, 7.57], [6.56, 6.45, 6.32], [1.64, 3.68, 9.94], [2.71, 7.76, 1.64], [0.28, 9.83, 1.96], [6.33, 3.11, 0.16], [10.23, 0.92, 10.82], [9.25, 4.29, 4.58], [7.33, 6.5, 10.01], [7.89, 1.27, 5.27], [6.33, 3.62, 3.43], [10.99, 2.32, 7.27], [7.76, 0.57, 1.89], [3.32, 7.1, 6.91], [0.4, 4.8, 1.73], [4.02, 5.85, 10.26], [2.71, 1.29, 1.03], [7.95, 1.66, 8.57]], "La": [[4.85, 3.27, 7.63], [5.42, 10.5, 7.19], [3.22, 4.29, 2.94], [0.53, 7.27, 4.59], [0.52, 7.34, 9.58], [1.71, 10.55, 5.34]], "O": [[5.47, 7.37, 9.7], [4.97, 7.77, 5.59], [8.19, 1.45, 10.87], [7.5, 10.47, 6.09], [10.57, 3.28, 0.1], [2.17, 3.28, 0.93], [3.57, 10.36, 1.12], [8.18, 8.27, 9.83], [10.05, 10.09, 9.99], [9.15, 1.55, 6.73], [4.2, 7.73, 3.01], [5.03, 10.05, 10.01], [7.62, 10.7, 8.84], [9.49, 5.81, 9.73], [5.64, 5.67, 4.24], [9.89, 8.67, 2.88], [10.94, 4.07, 8.8], [8.37, 10.78, 3.74], [8.42, 5.73, 5.73], [3.98, 8.74, 8.07], [3.91, 1.04, 8.05], [7.99, 4.83, 2.9], [10.29, 3.97, 6.28], [3.56, 4.02, 9.61], [7.38, 6.65, 0.99], [7.47, 3.29, 5.05], [0.63, 0.47, 3.31], [9.31, 9.17, 7.63], [1.96, 8.31, 6.16], [1.67, 8.94, 3.18], [7.32, 2.51, 1.96], [0.94, 8.44, 0.7], [2.14, 1.55, 9.99], [4.78, 1.39, 0.34], [6.21, 2.43, 9.32], [0.8, 3.16, 3.03], [8.2, 4.33, 0.21], [3.45, 1.58, 2.94], [0.77, 1.85, 5.41], [10.13, 1.52, 8.95], [1.28, 0.43, 7.61], [3.1, 6.15, 4.91], [4.59, 3.06, 4.66], [1.97, 2.84, 7.89], [2.61, 6.39, 8.61], [4.93, 5.61, 7.13], [1.62, 6.21, 2.49], [10.63, 5.32, 3.69], [9.89, 5.87, 1.3], [6.89, 8.27, 7.14], [7.48, 5.87, 8.04], [8.47, 8.36, 5.07], [6.35, 10.45, 1.22], [3.26, 8.02, 10.6], [5.86, 4.95, 10.35], [0.94, 0.38, 0.75], [10.55, 9.77, 5.1], [5.16, 3.79, 1.79], [9.59, 2.21, 4.02], [8.59, 3.6, 8.86], [4.08, 0.35, 5.26], [3.68, 5.97, 1.1], [6.12, 1.3, 3.79], [9.58, 10.99, 1.47], [6.57, 1.63, 6.91], [10.79, 6.72, 7.37], [1.22, 5.46, 10.86]], "Si": [[4.52, 1.46, 4.18], [0.18, 1.92, 3.88], [4.49, 6.87, 4.31], [8.15, 9.06, 6.51], [9.58, 4.14, 10.06], [8.35, 5.5, 1.46], [4.4, 8.6, 9.63], [2.38, 1.3, 8.39], [8.77, 9.59, 9.14], [9.29, 9.47, 4.14], [4.98, 10.79, 0.45]]}}, "density": {"method": "The volume that VASP's r²SCAN+rVV10 gave after the learned potential's quench.", "known_error": "It was 4% from the measured density (root mean square) in 45 oxide glasses and dense films.", "g_per_cm3": 6.7}, "thermal_conductivity": {"method": "Calculated by the harmonic theory of Allen and Feldman, in r²SCAN+rVV10 without spin, by our plane-wave PAW DFT code. That relaxed the cell's atoms again at its volume, to 0.003 eV/Å, and found its force constants by perturbation theory, at 500 eV and Γ. They were interpolated to 4×4×4 wavevectors, with the long-ranged forces of the Born charges. A mode's diffusivity sums its couplings to the others by the heat flux, and we gave that sum's delta function a Gaussian's standard deviation of 1.2 meV, which is four spacings of the lower half of the modes. The modes have Bose–Einstein statistics, and the structure is frozen at every temperature. Anharmonicity, the long free paths of sound waves, any electrons' heat and a film's interfaces are left out.", "known_error": "It usually reads low, and it failed its check on films. For about 55 bulk oxide glasses at room temperature, it gave a median 0.8 of the measured value, and 0.65 to 1.1 for eight in ten. About a quarter of those were measured as diffusivities, which we multiplied by our own heat capacities. For 19 oxide and nitride films the median was 0.8 too, but that range was 0.5 to 1.6, and it predicted the changes between one laboratory's films no better than assuming none. In–Zn and In–Ga–Zn oxides read 0.45 to 0.75, and no oxide of Hf or Zr could be checked. Other temperatures are nearly unchecked, and the cold values can be much lower still, as Si₃N₄'s was at 100 K.", "at_300_k_w_per_m_k": 0.674, "along_x_y_and_z_at_300_k_w_per_m_k": [0.668, 0.626, 0.728], "by_temperature_w_per_m_k": {"100 K": 0.344, "150 K": 0.469, "200 K": 0.56, "250 K": 0.626, "300 K": 0.674, "400 K": 0.735, "500 K": 0.77, "600 K": 0.792}}, "dielectric_response": {"method": "Perturbation theory in r²SCAN+rVV10 by our DFT code, on a shifted 2×2×2 mesh, with the ions' part from the harmonic modes at Γ. One soft mode can dominate that part in a cell.", "known_error": "These weren't themselves checked against measurements. In 356 oxide cells both constants were a median 2% above those of a method in VASP, whose static constant erred by about 25% against measured oxides. That one was 1.6 to 1.8 times too high for five of nine films with much La or Zr, and only 0.4 to 0.6 of the four highest measured constants, those of Nb₂O₅, SrTa₂O₆, LaLuO₃ and a bismuth borate.", "electronic_dielectric_constant": 3.64, "static_dielectric_constant": 16.4, "mean_born_charges_e": {"Hf": 4.79, "La": 4.21, "O": -2.21, "Si": 3.32}}, "run_times": ["r²SCAN+rVV10 relaxation, perturbation theory with a field and Allen–Feldman sums in our DFT code (102 atoms): 510 s on 16 vCPUs (AMD EPYC)."]}